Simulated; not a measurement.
{"material": "amorphous Hf₇₆Zr₁₇Y₇ oxynitride with 47% N", "family": "amorphous high-κ oxides", "design": {"base": "Hf", "second": "Zr", "second_percent": 17, "third": "Y", "third_percent": 7, "fourth": null, "fourth_percent": 0, "nitrogen": 47}, "nominal_atomic_percent": {"Hf": 29.33, "N": 28.86, "O": 32.55, "Y": 2.7, "Zr": 6.56}, "method": "One cell of this glass, which learned potentials quenched from the melt and DFT then relaxed. One cell's values scatter about the glass's. Springs kept the hot anions from pairing. So fast a quench leaves more disorder than a real glass has, and the composition may really crystallise or unmix. VASP then calculated the cells in r²SCAN+rVV10 at one k-point, without spin. A learned potential proposes how the ions follow a strain or a field, and directions in which it slides are pinned. That can leave one cell's modulus a fifth too high. The moduli are Voigt's averages, an upper bound. Neighbours are counted within 1.32 times the cation's usual distance to its three nearest anions, and their means are over the cations. The mean bond length averages each kind of bond's median. The formation energy is from the elements' crystals and molecules, with no correction. The electrons' responses are plain r²SCAN's. The spectrum is of independent electrons on a finer mesh, with the empty bands raised by HSE06's shift. Tauc's line is fitted where α is 30,000 to 200,000 per cm, and no gap is given where it ends well below the cells' lowest transitions. The index is at 633 nm, from ε∞ in a finite field, with that spectrum's dispersion.", "check_against_measurements": {"summary": "Against measurements on dense films and bulk glasses of oxides and oxynitrides, this method's mean error, and its root-mean-square error in a change, were: density 1% low and 5% (45 cases); Young's modulus 18% low and 21% (29 cases); index 1% high and 3% (34 cases); dielectric constant κ 3% low and 37% (76 cases); Tauc gap 13% low and 23% (31 cases, and 1 with no value). Over amorphous materials of all sorts, they were 1% high and 2% for 50 bond lengths, and 1% high and 13% for 53 coordination numbers. No formation energy or thermal conductivity was compared.", "properties": {"density": {"bar": "met", "least_change_taken_as_resolved": "12%"}, "Young's modulus": {"bar": "missed, with an error in a change of 21% (23% among films), against a bar of 11% and 64% for predicting no change", "least_change_taken_as_resolved": "26%"}, "refractive index": {"bar": "missed, with an error in a change of 4.1% among films, against a bar of 3.5% and 19% for predicting no change", "least_change_taken_as_resolved": "7%"}, "dielectric constant κ": {"bar": "missed, with an error in a change of 37% (45% among films), against a bar of 15% and 90% for predicting no change", "least_change_taken_as_resolved": "57%"}, "Tauc gap": {"bar": "missed, with an error in a change of 23%, against a bar of 9% and 39% for predicting no change", "least_change_taken_as_resolved": "26%"}, "mean bond length": {"bar": "missed, with an error in a change of 2.7% among films, against a bar of 2% and 22% for predicting no change", "least_change_taken_as_resolved": "4%"}, "mean coordination number": {"bar": "missed, with an error in a change of 13% (15% among films), against a bar of 10% and 69% for predicting no change", "least_change_taken_as_resolved": "17%"}}}, "atoms_in_the_cell": {"Hf": 28, "N": 28, "O": 31, "Y": 2, "Zr": 7}, "density_g_per_cm3": 8.958, "youngs_modulus_gpa": 167.016, "mean_coordination": 6.027, "mean_bond_length_angstrom": 2.161, "formation_energy_ev_per_atom": -2.743, "static_dielectric_constant": 28.897, "refractive_index": 2.487, "tauc_gap_ev": 3.203, "bulk_modulus_gpa": 157.035, "shear_modulus_gpa": 63.132, "electronic_dielectric_constant": 5.783, "hse06_gap_between_levels_at_gamma_ev": 3.233, "failures": [], "structure_from_the_learned_potential": {"cubic_cell_side_angstrom": 10.754, "positions_angstrom": {"Hf": [[10.731, 5.344, 9.214], [7.777, 9.125, 5.888], [2.267, 1.497, 3.687], [10.016, 9.625, 8.046], [1.908, 8.168, 9.023], [2.292, 3.473, 6.839], [7.009, 9.335, 2.239], [6.043, 0.734, 4.565], [0.18, 7.049, 6.414], [0.698, 9.653, 3.305], [4.912, 8.309, 0.138], [10.066, 2.162, 8.862], [7.218, 10.178, 10.004], [6.441, 6.886, 4.366], [7.26, 3.461, 9.399], [5.466, 4.078, 6.674], [10.003, 8.182, 0.204], [7.221, 3.698, 3.763], [2.083, 7.081, 1.516], [7.349, 1.004, 7.48], [3.742, 4.624, 3.584], [1.983, 10.642, 10.7], [2.023, 10.546, 6.984], [5.108, 9.088, 7.748], [9.827, 4.037, 6.278], [4.243, 1.751, 8.976], [8.878, 4.447, 1.186], [1.645, 2.741, 0.775]], "N": [[6.326, 8.223, 9.372], [0.883, 2.779, 5.036], [2.949, 10.195, 8.852], [1.024, 6.849, 10.512], [3.712, 4.18, 5.518], [3.213, 1.619, 0.017], [0.423, 3.584, 7.792], [0.294, 9.48, 9.866], [6.136, 7.602, 1.613], [3.822, 3.94, 8.29], [8.559, 9.635, 0.835], [5.403, 3.774, 2.662], [1.55, 10.67, 4.885], [7.945, 9.834, 8.021], [9.195, 8.023, 6.839], [6.339, 7.74, 6.483], [1.473, 0.473, 2.043], [10.705, 0.641, 7.275], [2.439, 3.254, 2.609], [1.587, 6.122, 7.967], [8.053, 8.213, 3.962], [1.008, 8.753, 7.274], [4.168, 0.74, 3.756], [7.689, 5.55, 2.913], [10.409, 5.52, 4.902], [9.367, 3.86, 10.011], [8.145, 1.346, 9.536], [5.676, 10.148, 0.729]], "O": [[10.285, 5.594, 2.039], [5.949, 10.504, 6.329], [2.823, 8.778, 0.449], [6.685, 5.093, 5.33], [7.1, 4.896, 0.148], [9.129, 6.873, 9.726], [5.671, 9.211, 4.015], [3.87, 6.186, 0.647], [6.212, 2.566, 5.304], [8.2, 0.46, 5.59], [2.514, 8.533, 3.035], [1.634, 4.307, 10.313], [6.988, 0.659, 2.828], [9.514, 5.643, 7.501], [0.379, 1.427, 10.461], [2.006, 5.748, 3.063], [9.014, 2.945, 4.656], [10.557, 3.07, 1.858], [3.59, 9.218, 6.266], [0.148, 8.115, 4.63], [5.98, 2.517, 7.87], [5.608, 0.183, 8.731], [9.836, 0.154, 3.467], [4.714, 6.396, 3.521], [8.007, 2.85, 1.967], [3.868, 7.482, 8.929], [3.022, 1.639, 7.18], [6.711, 5.089, 8.127], [5.685, 2.608, 10.369], [8.544, 2.786, 7.393], [0.089, 8.072, 2.06]], "Y": [[9.347, 1.105, 1.508], [5.156, 1.632, 1.479]], "Zr": [[10.198, 1.149, 5.223], [7.621, 7.013, 8.143], [3.707, 9.481, 4.289], [5.86, 5.588, 1.553], [3.083, 5.481, 9.346], [9.615, 6.898, 3.517], [0.592, 4.228, 3.421]]}}, "structure_relaxed_by_dft": {"cubic_cell_side_angstrom": 10.75, "positions_angstrom": {"Hf": [[10.72, 5.334, 9.214], [7.777, 9.116, 5.89], [2.288, 1.508, 3.703], [10.03, 9.626, 8.041], [1.932, 8.143, 9.027], [2.293, 3.53, 6.861], [7.017, 9.329, 2.249], [6.04, 0.705, 4.565], [0.173, 7.05, 6.399], [0.698, 9.652, 3.288], [4.898, 8.319, 0.138], [10.061, 2.169, 8.87], [7.203, 10.195, 10.002], [6.439, 6.87, 4.391], [7.243, 3.466, 9.404], [5.496, 4.067, 6.657], [10.001, 8.176, 0.205], [7.213, 3.67, 3.75], [2.065, 7.064, 1.523], [7.343, 1.016, 7.465], [3.739, 4.635, 3.595], [1.987, 10.631, 10.707], [2.036, 10.536, 6.97], [5.075, 9.119, 7.757], [9.803, 4.04, 6.287], [4.236, 1.751, 8.965], [8.874, 4.456, 1.189], [1.645, 2.731, 0.776]], "N": [[6.308, 8.264, 9.358], [0.89, 2.798, 5.044], [3.022, 10.151, 8.834], [1.009, 6.839, 10.496], [3.74, 4.171, 5.518], [3.21, 1.614, 0.004], [0.401, 3.581, 7.79], [0.303, 9.483, 9.863], [6.13, 7.609, 1.597], [3.838, 3.921, 8.286], [8.558, 9.636, 0.824], [5.397, 3.769, 2.672], [1.559, 10.659, 4.869], [7.95, 9.84, 8.003], [9.183, 8.008, 6.847], [6.326, 7.736, 6.477], [1.475, 0.489, 2.029], [10.688, 0.638, 7.247], [2.431, 3.265, 2.61], [1.629, 6.072, 7.952], [8.034, 8.193, 3.951], [1.011, 8.739, 7.289], [4.161, 0.719, 3.76], [7.672, 5.537, 2.895], [10.393, 5.521, 4.896], [9.364, 3.856, 10.008], [8.146, 1.356, 9.528], [5.667, 10.15, 0.732]], "O": [[10.286, 5.609, 2.027], [5.938, 10.5, 6.344], [2.787, 8.751, 0.43], [6.736, 5.073, 5.332], [7.092, 4.896, 0.149], [9.11, 6.862, 9.743], [5.695, 9.241, 4.03], [3.848, 6.16, 0.676], [6.221, 2.547, 5.312], [8.176, 0.449, 5.569], [2.512, 8.527, 3.013], [1.638, 4.295, 10.307], [6.982, 0.669, 2.827], [9.533, 5.649, 7.501], [0.387, 1.42, 10.44], [1.999, 5.754, 3.091], [9.024, 2.935, 4.638], [10.553, 3.079, 1.847], [3.577, 9.205, 6.255], [0.133, 8.133, 4.628], [5.984, 2.523, 7.877], [5.623, 0.206, 8.724], [9.834, 0.153, 3.456], [4.715, 6.415, 3.529], [8.008, 2.851, 1.958], [3.889, 7.456, 8.959], [2.944, 1.659, 7.225], [6.715, 5.093, 8.126], [5.668, 2.608, 10.366], [8.534, 2.793, 7.386], [0.098, 8.075, 2.05]], "Y": [[9.355, 1.109, 1.486], [5.134, 1.646, 1.477]], "Zr": [[10.172, 1.162, 5.2], [7.6, 7.017, 8.152], [3.71, 9.443, 4.28], [5.856, 5.599, 1.554], [3.109, 5.46, 9.353], [9.62, 6.896, 3.51], [0.589, 4.215, 3.42]]}}, "run_times": ["melt and quench on the learned potential PET-MAD-S 1.6, 6 runs (96 to 101 atoms): 3,582 to 5,004 s each on 4 vCPUs (AMD EPYC, Intel Xeon).", "r²SCAN+rVV10 relaxation in VASP, 6 runs (96 to 101 atoms): 315 to 634 s each on 16 vCPUs (AMD EPYC, Intel Xeon).", "r²SCAN response to a field in VASP, 4 runs (96 to 101 atoms): 1,114 to 1,553 s each on 16 vCPUs (AMD EPYC, Intel Xeon).", "r²SCAN+rVV10 force constants in VASP, 4 runs (96 to 101 atoms): 500 to 1,083 s each on 16 vCPUs (AMD EPYC, Intel Xeon).", "r²SCAN+rVV10 elastic constants in VASP, 6 runs (96 to 101 atoms): 912 to 1,495 s each on 16 vCPUs (AMD EPYC, Intel Xeon).", "HSE06 levels in VASP, 4 runs (96 to 101 atoms): 205 to 268 s each on 16 vCPUs (AMD EPYC, Intel Xeon).", "r²SCAN optical spectrum in VASP, 4 runs (96 to 101 atoms): 515 to 850 s each on 16 vCPUs (AMD EPYC, Intel Xeon)."]}